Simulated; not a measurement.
{"formula": "YAg3Te3", "space_group": "R-3", "property": "spin–orbit splittings at the band edges", "method": {"name": "r²SCAN with spin–orbit coupling", "program": "dft", "known_error": "In our tests on 11 semiconductors with no atom heavier than tellurium, r²SCAN's split-off energies were typically 5% under the measured ones (in Carrier and Wei, arXiv:cond-mat/0403409), while its gaps are usually too narrow, and its spin splittings have had only one test against measurement (Sakano et al., arXiv:1205.3005)."}, "notes": ["The bands, and so the gap, were made self-consistent with spin–orbit coupling, with no atom moved.", "The crystal has an inversion, which with time reversal keeps every level twofold, so no band's spins are split.", "The remaining notes are on the crystal's structure and ground state.", "r²SCAN+rVV10 puts Cu's and Ag's filled d levels too high, so such a compound's gap is typically 0.6 to 1.1 eV too narrow, and can close.", "With spin–orbit coupling a gap in r²SCAN+rVV10 is usually too narrow, so it needn't be nearer the real one than the gap without."], "caution": "Some of these results are doubtful; see the notes after them.", "structure": {"cell": {"a": 7.726, "c": 21.998}, "sites": [["Ag", "18f", 0.0058, 0.3626, 0.3693], ["Y", "6c", 0, 0, 0.1677], ["Te", "18f", 0.0007, 0.3187, 0.5734]], "relaxed_in": "r²SCAN+rVV10", "starting_structure": "a calculated one from the Open Quantum Materials Database"}, "values": {"r²SCAN_gap_without_the_coupling_eV": 1.41, "r²SCAN_gap_with_the_coupling_eV": 1.16, "valence_top_at": "Γ", "conduction_bottom_at": "Γ", "valence_spin_splitting_meV": 0, "valence_spin_splitting_coefficient_α_eV_Å": 0, "conduction_spin_splitting_meV": 0, "conduction_spin_splitting_coefficient_α_eV_Å": 0}, "ground_state": {"method": "r²SCAN+rVV10", "program": "dft", "energy_above_hull_meV_per_atom": 11, "magnetic_order": "none"}, "notes_on_the_results": {"notes": ["Without the coupling, the valence edge at Γ has three levels within 309 meV. With it, the second pair of levels there lies 230 meV lower than the first, and the third 852 meV lower. The closest fit to one threefold level has a split-off energy of 688 meV. That doesn't count as a value, since levels so far apart may be unrelated, and fit by chance.", "Without the coupling, the conduction edge isn't a threefold level that lies clear of the other bands, so it gets no split-off energy."]}, "run_times": {"this_property": ["r²SCAN single point, 2 runs (14 atoms): 13 s (3×3×3 k-mesh) and 26 s (100 k-points) on 4 vCPUs (AMD EPYC).", "r²SCAN single point with band energies (14 atoms, 3×3×3 k-mesh, bands at 52 k-points): 16 s on 16 vCPUs (AMD EPYC).", "r²SCAN single point with band energies (14 atoms, 3×3×3 k-mesh, bands at 4 k-points): 15 s on 4 vCPUs (AMD EPYC).", "r²SCAN+SOC single point with band energies (14 atoms, 3×3×3 k-mesh, with a search for the band edges over many further k-points): 19 s on 16 vCPUs (AMD EPYC).", "Together these used 13 vCPU-minutes."]}}